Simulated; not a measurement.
{"material": "amorphous SiO₂/largely crystalline HfO₂ with an oxide layer of 75% Pb and 25% Sc", "family": "dipole layers between amorphous silica and largely crystalline hafnia", "design": {"dopant": "Sc", "codopant": "Pb", "share": 75}, "added_cations_1e14_per_cm2": {"Pb": 5.44, "Sc": 1.81}, "method": "Learned potentials made this structure. NEP89 quenched the two films, and PET-MAD relaxed them, and then, with every mass set to 25 u, melted the middle of the stack at 5000 K, held it at 3200 K for 4.5 ps, cooled it to 1400 K in 9 ps and then to 100 K, and relaxed it. r²SCAN at 500 eV (PAW, Γ point, dipole correction) then relaxed it for up to 12 steps, towards 0.12 eV/Å. Atoms tagged 0 stayed where the potentials put them, and those tagged 2 moved as one body. The undoped stacks' and crystalline oxides' values were calculated beforehand in the DFT code, with the same PAW files. A threshold shift is the vacuum step of a blank, which is the same stack with a layer of HfO₂, less this stack's.", "check_against_measurements": "This method missed its check: for six elements, differences between mean shifts were 0.32 V off, where 0.25 was allowed and predicting no change gives 0.44. That supports a large change's direction, and not its size. The other quantities are unchecked. No measured shift was compared for Pb. Measured with Sc alone, in other stacks: −0.05 V for a whole film of its oxide, with fixed charge taken out (Adachi et al., ECS Transactions 11(4), 157, 2007).", "limits": "There is no silicon channel, gate metal or fixed charge, and the layer was put at the interface by hand. The potentials have no explicit long-range electrostatics. PET-MAD's energies favour large dipoles more than r²SCAN's do, so it probably exaggerates differences between layers. The slab's free faces can set its gap. The melt's height is fixed by an assumed volume for each oxide, which the added thickness mostly repeats.", "note": "This is one small glass. Its step scatters from glass to glass by 0.6 to 1.2 V, depending on the layer, so only the mean of many is a prediction. A state's shares are as the DFT code divides it among the atoms, and another division would give other shares.", "zero_of_the_shifts": "The blank only adds HfO₂ to HfO₂, which should shift nothing, yet its vacuum step lies 0.26 ± 0.05 V from that of the stack with no layer, for an unknown cause. So the zero of these shifts is unsure by about that much, and those from the blank were mostly more negative than the measured ones.", "threshold_shift_of_all_cells_V": {"mean": -0.781, "standard_error": 0.069, "cells": 127, "mean_from_the_stack_with_no_layer": -0.507}, "r2SCAN": {"vacuum_step_hafnia_less_silica_eV": 0.036, "slab_gap_eV": 2.728, "highest_filled_state_shares": {"O": 0.95, "Si": 0.0, "Hf": 0.04, "Pb": 0.0, "Sc": 0.0}, "lowest_empty_state_shares": {"O": 0.37, "Si": 0.03, "Hf": 0.0, "Pb": 0.6, "Sc": 0.0}, "threshold_shift_V": -1.325, "largest_force_left_eV_per_angstrom": 0.087, "dopants": {"Pb": {"effective_coordination_number": 3.64, "oxygen_bond_angstrom": 2.367, "share_of_its_oxygens_on_Si": 0.41, "share_of_its_oxygens_on_Hf": 0.64}, "Sc": {"effective_coordination_number": 5.26, "oxygen_bond_angstrom": 2.101, "share_of_its_oxygens_on_Si": 0.73, "share_of_its_oxygens_on_Hf": 0.45}}, "Si_O_Si_bridges": 39, "oxygens_on_one_Si": 18, "O_O_bonds": 0}, "structure_from_the_learned_potentials": {"cell_angstrom": [10.5, 10.5, 29.0], "elements": "O O O Si O Si Si Si Si O O O Si O O Si O O Si O Si O O Si O Si O Si O Si O O O O O Si O O Si O Si O O O O O O Si O O O O O O O Si O Si Si Si Si O Si O O O O O Si O O O O Hf O Hf Hf O O O O O O O O O Hf Hf O O O Hf O Hf O O O O Hf O Hf O O O Hf O Hf Hf O O O O Hf Hf Hf O Hf Hf O Hf O O O Hf Hf Hf O O O Hf O Hf O O O O O O O O Hf O O O Pb Pb Pb O O O O Pb Sc Pb O O Pb O Sc O O", "tags": "10100111100101111100001100001000111111010101001000010001111010110101010022122122122221112121112222212211211121221221111211112212122111212111122211111111111111111", "positions_angstrom": [[2.458, 5.234, 10.292], [8.64, 5.703, 7.415], [2.044, 9.742, 9.079], [5.654, 4.928, 6.605], [6.681, 10.021, 8.715], [5.409, 0.468, 8.67], [0.522, 2.428, 10.649], [2.203, 6.044, 11.696], [1.441, 4.735, 9.11], [6.353, 4.644, 8.052], [8.553, 8.902, 7.297], [1.191, 2.526, 12.118], [1.719, 0.686, 8.396], [0.268, 10.017, 11.846], [8.552, 6.564, 11.785], [9.355, 0.075, 11.137], [5.192, 1.188, 10.115], [9.615, 1.654, 10.797], [2.967, 1.622, 5.827], [2.766, 3.223, 5.516], [8.082, 9.222, 8.794], [2.188, 3.916, 7.885], [7.802, 7.728, 9.465], [0.982, 8.636, 12.498], [8.873, 7.211, 5.268], [7.969, 4.474, 8.262], [9.904, 9.843, 5.256], [2.728, 4.519, 6.47], [6.839, 4.538, 14.694], [0.227, 0.651, 5.797], [0.451, 7.987, 6.638], [4.494, 1.259, 5.334], [7.28, 1.918, 14.926], [9.245, 9.906, 9.658], [8.041, 4.932, 9.819], [3.305, 8.769, 8.766], [1.535, 1.646, 9.659], [8.839, 3.412, 13.283], [8.563, 2.838, 5.874], [2.38, 9.308, 13.019], [8.208, 5.837, 5.844], [9.228, 0.418, 16.172], [2.876, 1.287, 7.421], [8.078, 10.314, 12.033], [8.455, 3.114, 7.488], [5.592, 3.574, 5.74], [1.66, 5.083, 12.862], [9.53, 8.482, 6.084], [0.432, 0.506, 7.413], [6.58, 5.996, 5.797], [1.726, 0.815, 5.135], [4.03, 8.054, 10.034], [4.114, 5.325, 6.731], [0.811, 6.047, 8.424], [7.326, 1.817, 5.459], [7.674, 6.462, 10.478], [5.332, 8.421, 12.389], [3.205, 0.334, 15.62], [4.854, 7.391, 11.259], [1.43, 6.865, 7.172], [8.154, 1.628, 16.283], [1.761, 5.754, 6.021], [7.348, 3.227, 13.875], [0.313, 3.855, 9.872], [8.563, 4.352, 5.188], [3.74, 6.502, 12.15], [5.712, 1.647, 7.572], [4.362, 9.824, 8.145], [5.797, 2.002, 6.002], [6.026, 6.367, 10.775], [2.737, 7.598, 7.802], [9.898, 2.016, 5.493], [8.116, 3.136, 22.052], [9.59, 10.135, 23.436], [7.386, 1.475, 17.709], [9.592, 3.135, 23.436], [1.753, 8.385, 22.333], [6.708, 8.22, 20.158], [0.386, 4.883, 23.804], [2.866, 6.635, 22.049], [6.62, 4.017, 17.69], [5.587, 6.637, 21.855], [8.445, 1.386, 23.865], [3.194, 4.885, 23.863], [8.114, 6.638, 22.053], [9.83, 5.37, 14.856], [7.691, 3.017, 19.125], [5.016, 8.404, 17.015], [0.385, 8.386, 23.807], [8.606, 5.966, 17.075], [5.586, 10.135, 21.855], [6.818, 10.121, 19.086], [3.913, 6.104, 19.42], [2.795, 10.085, 18.834], [0.34, 3.134, 21.848], [5.634, 1.385, 23.812], [2.868, 3.135, 22.048], [8.446, 8.387, 23.865], [4.34, 3.134, 23.439], [4.735, 9.779, 18.943], [7.003, 1.386, 22.34], [3.193, 1.386, 23.862], [0.976, 2.913, 17.727], [5.355, 7.122, 15.42], [7.005, 4.886, 22.339], [0.796, 10.384, 18.054], [5.774, 6.45, 19.809], [0.466, 1.311, 16.515], [0.337, 10.134, 21.849], [7.042, 4.92, 20.163], [0.338, 6.636, 21.85], [8.446, 4.888, 23.864], [10.303, 10.464, 19.811], [7.001, 8.387, 22.342], [1.755, 4.884, 22.333], [3.368, 1.35, 14.371], [10.289, 4.677, 16.81], [0.218, 3.853, 13.788], [9.479, 4.221, 18.973], [4.337, 10.135, 23.439], [6.63, 9.419, 17.227], [0.841, 6.148, 17.83], [1.546, 4.908, 20.174], [2.111, 6.733, 19.273], [1.754, 1.386, 22.332], [9.59, 6.636, 23.436], [5.993, 6.808, 17.859], [5.635, 4.885, 23.809], [3.165, 0.796, 17.167], [4.338, 6.634, 23.439], [5.589, 3.134, 21.854], [6.792, 5.509, 16.477], [1.682, 8.595, 20.091], [0.015, 8.132, 13.677], [3.192, 8.385, 23.861], [8.756, 9.499, 19.249], [0.385, 1.386, 23.804], [6.916, 1.436, 20.16], [2.598, 7.044, 14.892], [9.54, 1.779, 19.64], [0.649, 3.131, 19.672], [2.865, 10.136, 22.049], [8.114, 10.136, 22.052], [5.633, 8.385, 23.814], [8.503, 7.071, 13.891], [5.435, 3.419, 10.703], [6.032, 0.332, 12.56], [1.69, 1.261, 20.124], [1.326, 7.396, 11.474], [1.35, 4.2, 15.522], [6.334, 2.829, 12.633], [3.257, 4.947, 14.818], [4.031, 8.066, 14.021], [9.106, 6.534, 19.375], [0.5, 1.961, 14.542], [4.23, 9.572, 15.415], [0.874, 8.051, 15.924], [9.219, 2.898, 16.457], [1.679, 0.866, 13.378], [2.947, 8.277, 17.803], [1.617, 10.357, 15.394]]}, "structure_after_r2SCAN": {"cell_angstrom": [10.5, 10.5, 29.0], "elements": "O O O Si O Si Si Si Si O O O Si O O Si O O Si O Si O O Si O Si O Si O Si O O O O O Si O O Si O Si O O O O O O Si O O O O O O O Si O Si Si Si Si O Si O O O O O Si O O O O Hf O Hf Hf O O O O O O O O O Hf Hf O O O Hf O Hf O O O O Hf O Hf O O O Hf O Hf Hf O O O O Hf Hf Hf O Hf Hf O Hf O O O Hf Hf Hf O O O Hf O Hf O O O O O O O O Hf O O O Pb Pb Pb O O O O Pb Sc Pb O O Pb O Sc O O", "tags": "10100111100101111100001100001000111111010101001000010001111010110101010022122122122221112121112222212211211121221221111211112212122111212111122211111111111111111", "positions_angstrom": [[2.436, 5.228, 10.263], [8.64, 5.703, 7.415], [2.097, 9.765, 9.084], [5.654, 4.928, 6.605], [6.681, 10.021, 8.715], [5.389, 0.438, 8.636], [0.421, 2.476, 10.543], [2.163, 6.128, 11.614], [1.425, 4.735, 9.086], [6.353, 4.644, 8.052], [8.553, 8.902, 7.297], [1.092, 2.664, 11.986], [1.719, 0.686, 8.396], [0.248, 10.141, 11.726], [8.588, 6.569, 11.734], [9.297, 0.147, 11.079], [5.076, 1.143, 10.06], [9.509, 1.723, 10.696], [2.967, 1.622, 5.827], [2.766, 3.223, 5.516], [8.082, 9.222, 8.794], [2.188, 3.916, 7.885], [7.792, 7.738, 9.456], [0.942, 8.73, 12.348], [8.873, 7.211, 5.268], [7.969, 4.474, 8.262], [9.904, 9.843, 5.256], [2.728, 4.519, 6.47], [6.636, 4.738, 14.399], [0.227, 0.651, 5.797], [0.451, 7.987, 6.638], [4.494, 1.259, 5.334], [7.036, 2.093, 14.651], [9.238, 9.936, 9.623], [8.046, 4.941, 9.804], [3.336, 8.773, 8.73], [1.48, 1.663, 9.631], [8.645, 3.566, 13.037], [8.563, 2.838, 5.874], [2.325, 9.404, 12.883], [8.208, 5.837, 5.844], [8.959, 0.615, 15.935], [2.876, 1.287, 7.421], [8.041, 10.354, 11.989], [8.455, 3.114, 7.488], [5.592, 3.574, 5.74], [1.548, 5.202, 12.76], [9.53, 8.482, 6.084], [0.432, 0.506, 7.413], [6.58, 5.996, 5.797], [1.726, 0.815, 5.135], [4.088, 8.065, 9.972], [4.114, 5.325, 6.731], [0.811, 6.047, 8.424], [7.326, 1.817, 5.459], [7.674, 6.459, 10.458], [5.3, 8.485, 12.346], [3.038, 0.522, 15.454], [4.868, 7.422, 11.235], [1.43, 6.865, 7.172], [7.891, 1.828, 16.033], [1.761, 5.754, 6.021], [7.148, 3.418, 13.61], [0.227, 3.881, 9.746], [8.563, 4.352, 5.188], [3.696, 6.566, 12.088], [5.712, 1.647, 7.572], [4.38, 9.792, 8.033], [5.797, 2.002, 6.002], [6.031, 6.375, 10.782], [2.737, 7.598, 7.802], [9.898, 2.016, 5.493], [7.714, 3.391, 21.783], [9.187, 10.39, 23.167], [7.097, 1.725, 17.441], [9.189, 3.39, 23.167], [1.35, 8.64, 22.064], [6.385, 8.464, 19.923], [-0.017, 5.138, 23.535], [2.463, 6.89, 21.78], [6.301, 4.252, 17.404], [5.184, 6.892, 21.586], [8.042, 1.641, 23.596], [2.791, 5.14, 23.594], [7.712, 6.893, 21.783], [9.656, 5.548, 14.606], [7.327, 3.257, 18.864], [4.714, 8.595, 16.888], [-0.018, 8.641, 23.538], [8.318, 6.166, 16.742], [5.183, 10.39, 21.586], [6.49, 10.355, 18.857], [3.578, 6.414, 18.992], [2.484, 10.307, 18.629], [-0.063, 3.389, 21.579], [5.231, 1.64, 23.542], [2.465, 3.39, 21.779], [8.043, 8.642, 23.596], [3.937, 3.389, 23.17], [4.412, 9.841, 18.752], [6.6, 1.642, 22.071], [2.79, 1.641, 23.593], [0.65, 3.105, 17.513], [5.102, 7.237, 15.289], [6.602, 5.141, 22.069], [0.52, 10.62, 17.797], [5.416, 6.706, 19.563], [0.197, 1.524, 16.255], [-0.066, 10.389, 21.58], [6.668, 5.168, 19.892], [-0.065, 6.891, 21.581], [8.044, 5.143, 23.595], [9.973, 10.691, 19.531], [6.598, 8.642, 22.073], [1.352, 5.139, 22.064], [3.231, 1.522, 14.197], [9.988, 4.875, 16.56], [0.025, 3.989, 13.567], [9.121, 4.454, 18.698], [3.934, 10.39, 23.17], [6.264, 9.717, 16.991], [0.552, 6.355, 17.562], [1.199, 5.145, 19.914], [1.74, 6.944, 19.052], [1.351, 1.641, 22.063], [9.188, 6.891, 23.167], [5.863, 7.072, 17.668], [5.232, 5.14, 23.54], [3.0, 0.991, 16.996], [3.935, 6.889, 23.17], [5.186, 3.39, 21.585], [6.478, 5.74, 16.187], [1.305, 8.83, 19.831], [-0.067, 8.245, 13.481], [2.79, 8.64, 23.592], [8.418, 9.736, 18.972], [-0.018, 1.641, 23.535], [6.517, 1.683, 19.882], [2.394, 7.166, 14.76], [9.169, 1.998, 19.386], [0.269, 3.358, 19.428], [2.462, 10.391, 21.78], [7.711, 10.391, 21.783], [5.23, 8.64, 23.545], [8.405, 7.283, 13.759], [5.156, 3.394, 10.494], [6.026, 0.433, 12.624], [1.311, 1.507, 19.879], [1.324, 7.493, 11.32], [1.079, 4.258, 15.332], [6.16, 2.936, 12.376], [3.028, 5.058, 14.831], [3.859, 8.171, 13.888], [8.675, 6.798, 19.051], [0.255, 2.072, 14.273], [4.007, 9.716, 15.24], [0.705, 8.262, 15.802], [8.958, 3.094, 16.154], [1.547, 0.986, 13.218], [2.565, 8.556, 17.525], [1.445, 10.576, 15.207]]}, "run_times": ["melt and quench of 2 cells with the learned potential PET-MAD, 64 runs (161 atoms): 2,574 to 8,389 s each on 4 vCPUs (AMD EPYC, Intel Xeon).", "r²SCAN relaxation, 128 runs (161 atoms): 114 to 1,259 s each on 16 vCPUs (AMD EPYC, Intel Xeon).", "HSE06 single point, 4 runs (161 atoms): 429 to 962 s each on 16 vCPUs (AMD EPYC, Intel Xeon)."]}